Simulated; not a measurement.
{"formula": "CdZn4Se5", "space_group": "I-4m2", "property": "point defect", "of": {"defect": "interstitial Zn"}, "method": {"name": "HSE06 supercell at one k-point, with the atoms held where r²SCAN left them after a search in PBEsol, and corrected for its size", "program": "VASP 6.6.1, with our DFT code for the band gap and the permittivities, and pydefect 0.10.1 for the correction", "known_error": "This sort of defect wasn't checked systematically, but donors' levels deeper than 0.1 eV were 0.3 eV from measured ones on average, and anion vacancies' 0.5 eV."}, "notes": ["Charges from +2 to 0 were calculated, in a supercell of 90 atoms whose images lie 12.2 Å apart. There, at one mean-value k-point, away from Γ, VASP relaxed seven defect structures with PBEsol, and then, with r²SCAN, the best at each charge that the defect held. A relaxation stops, often at its first step in the second functional, once it is predicted to gain under 4 meV more in the first or 8 meV in the second, and that gain is counted. One that runs out of steps may have up to 50 meV left. The size correction (after Kumagai and Oba) uses a static permittivity of 9.6 to 9.8 by axis.", "Only its likeliest places were calculated, so a lower one may have been missed. Only the nearest neighbours are listed, so longer bonds may be left out.", "The remaining notes are on the crystal's structure and ground state.", "The gap in r²SCAN is typically 20 to 30% too narrow, by our tests."], "caution": "Some of these results are doubtful; see the notes after them.", "values": {"host_band_gap_eV": 2.11, "stable_charges": [2, 0], "further_charges_may_be_stable": true, "transition_levels": [{"charges": "+2/0", "above_valence_band_eV": 1.91, "below_conduction_band_eV": 0.2}]}, "structure": {"cell": {"a": 4.057, "c": 28.986}, "sites": [["Cd", "2a", 0, 0, 0], ["Zn", "4e", 0, 0, 0.2019], ["Zn", "4e", 0, 0, 0.3944], ["Se", "2c", 0, 0.5, 0.25], ["Se", "4f", 0, 0.5, 0.0578], ["Se", "4f", 0, 0.5, 0.6537]], "relaxed_in": "r²SCAN", "starting_structure": "a calculated one from the Materials Project"}, "ground_state": {"method": "r²SCAN", "program": "our DFT code", "energy_above_hull_meV_per_atom": 9, "magnetic_order": "none"}, "notes_on_the_results": {"notes": ["VASP then ran HSE06 on four of the defect's structures and on the perfect cell, with the atoms held. Those are the states that were stable in r²SCAN or might become so, and the hybrid hasn't tested any other charge. The valence-band top is the perfect cell's highest level, moved by r²SCAN's step from its k-point to the true top, and the gap of 2.1 eV is HSE06's by our DFT code.", "As the Fermi level rises through the gap, the defect's charge goes from +2 to 0. (+2/0) lies 1.91 eV above the valence-band top and 0.20 eV below the conduction-band bottom. It takes more than one electron at once, but there the charge +1 lies 0.09 eV higher, so near that a negative U isn't shown. No negative state was found to be stable in the gap.", "Counting from the valence-band top, the study from r²SCAN's energies, in the same gap, has (+2/0) at 1.77 eV.", "At a charge of +2, it has 4 Se at 2.44 to 2.49 Å. At a charge of 0, it has 4 Se at 2.78 to 2.83 Å, 4 Cd at 2.87 Å and 2 Zn at 3.02 to 3.07 Å.", "No run was made at a negative charge, since the search stops where PBEsol shows no level of the defect's own for more electrons, so such a state isn't ruled out.", "The remaining notes are on the crystal's structure and ground state.", "Learned potentials relaxed some other structures of this formula and put them higher, and DFT didn't calculate them, so one may still be lower."]}, "run_times": {"this_property": ["Our DFT code, r²SCAN single point (10 atoms, 49 k-points): 10 s on 4 vCPUs (AMD EPYC).", "Our DFT code, HSE06 single point with band energies (10 atoms, 49 k-points, bands at 1 k-point): 58 s on 16 vCPUs (AMD EPYC).", "Our DFT code, r²SCAN single point with band energies (10 atoms, 81 k-points, bands at 4 k-points): 14 s on 4 vCPUs (AMD EPYC).", "Our DFT code, r²SCAN DFPT Γ-point phonons, permittivity and Born charges with their ground state (10 atoms, 81 k-points, 200-point k-mesh for the density and further k-points of its own for the field's response): 99 s on 16 vCPUs (AMD EPYC).", "pydefect, finite-size charge corrections, 16 runs: 2 to 8 s each on 4 vCPUs, summing to 53 s.", "Its runs, timed or not, include those on the perfect crystal, and the semilocal search for the defect's structures."]}}